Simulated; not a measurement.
{"formula": "ZrW2O8", "space_group": "P-3m1", "property": "electric field gradients and quadrupole couplings", "method": {"name": "r²SCAN+rVV10", "program": "dft", "known_error": "In our tests on 74 crystals, 83 quadrupole couplings of various elements lay typically 10% from the measured ones, and within 25% four times in five, though small ones can be far off."}, "notes": ["The gradients are for atoms at rest. Vzz is the tensor's principal value of largest size. A coupling is the size of eQVzz/h, for the isotope's tabulated quadrupole moment Q (Stone, IAEA, INDC(NDS)-0833, 2021). A site's number counts its element's sites in the structure's order.", "Spin–orbit coupling is left out, which can move the gradients at and beside W. In our tests it moved some heavy elements' by next to nothing, and Bi's in Bi₂Se₃ by over half.", "We haven't compared a gradient at W with measurement, so the known error doesn't cover it.", "The remaining notes are on the crystal's structure and ground state.", "In a wide-gap oxide of Ti, V, Nb, Ta, Mo or W, the gap in r²SCAN+rVV10 is typically 0 to 15% below the measured edge of absorption, by our tests."], "caution": "The crystal's structure or ground state is in some doubt; see the notes after the results.", "values": {"sites": {"Zr": {"Vzz_1e21_V_per_m2": 3.07, "asymmetry": 0.0, "isotope": "91Zr", "quadrupole_coupling_size_MHz": 13.1, "highest_NQR_line_MHz": 3.92}, "W": {"Vzz_1e21_V_per_m2": 7.38, "asymmetry": 0.0}, "O1": {"Vzz_1e21_V_per_m2": -0.23, "asymmetry": 0.0, "Vzz_axis": "along c (towards a neighbouring W)", "isotope": "17O", "quadrupole_coupling_size_MHz": 0.141, "highest_NQR_line_MHz": 0.042}, "O2": {"Vzz_1e21_V_per_m2": 3.25, "asymmetry": 0.34, "Vzz_axis": "towards a neighbouring W", "isotope": "17O", "quadrupole_coupling_size_MHz": 2.01, "highest_NQR_line_MHz": 0.59}}}, "structure": {"cell": {"a": 5.955, "c": 5.417}, "sites": [["Zr", "1a", 0, 0, 0], ["W", "2d", "1/3", "2/3", 0.3132], ["O", "2d", "1/3", "2/3", 0.631], ["O", "6i", 0.1675, 0.8325, 0.2133]], "relaxed_in": "r²SCAN+rVV10", "starting_structure": "a calculated one from the Alexandria database"}, "ground_state": {"method": "r²SCAN+rVV10", "program": "dft", "energy_above_hull_meV_per_atom": 82, "magnetic_order": "none"}, "notes_on_the_results": {"notes": ["By Löwdin's projections, O1's p orbital along the axis of Vzz holds 1.55 electrons, and the two across it 1.59 each on average; O2's p orbital along the axis of Vzz holds 1.55 electrons, and the two across it 1.68 each on average. These counts move charge from anions to cations, so they compare only between sites with like neighbours, and to about 0.03 electron. In our tests an imbalance of under 0.2 electron followed the gradient poorly.", "The remaining notes are on the crystal's structure and ground state.", "The crystal's relaxation moved far from the starting structure.", "Another structure of this formula, one built by analogy with a form of ZrMo₂O₈, in space group C2/m, lies 20 meV per atom below the crystal."]}, "run_times": {"this_property": ["r²SCAN+rVV10 single point with electric field gradients (11 atoms, 336 k-points): 14 s on 4 vCPUs (AMD EPYC).", "r²SCAN+rVV10 single point (11 atoms, 336 k-points): 17 s on 4 vCPUs (AMD EPYC).", "Together these used 2.1 vCPU-minutes."]}}